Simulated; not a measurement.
{"formula": "MgZrNi2Bi2", "space_group": "I-42d", "property": "second-order optical susceptibility", "method": {"name": "r²SCAN perturbation theory to third order, for the electrons at low frequency with the ions held", "program": "The DFT code, with our own scripts for the figures over directions", "known_error": "The error of these figures isn't known, since our tests against measurement counted no such run."}, "notes": ["The response has local fields but no excitons, and keeps r²SCAN's own gap, which is about 0.3 eV on its k-mesh, though a mesh can miss the band edges.", "A direction in square brackets is a lattice vector's.", "If spin–orbit coupling, which this response leaves out, makes the real gap narrower than r²SCAN's is without it, the electrons' response is probably larger, and if it closes or inverts the gap these values don't hold.", "The remaining notes are on the crystal's structure and ground state.", "Without spin–orbit coupling, the gap in r²SCAN of a compound of Pb, Bi or Po can be far wider than the real one, as it is in PbTe and Bi₂Te₃."], "caution": "Some of these results are doubtful; see the notes after them.", "values": {"powder_d_pm_per_V": null, "largest_d_with_pump_and_harmonic_polarised_alike_pm_per_V": null}, "structure": {"cell": {"a": 6.218, "c": 12.434}, "sites": [["Mg", "4a", 0, 0, 0], ["Zr", "4b", 0, 0, 0.5], ["Ni", "8d", 0.2651, 0.25, 0.125], ["Bi", "8c", 0, 0, 0.2447]], "relaxed_in": "r²SCAN", "starting_structure": "a calculated one from the Open Quantum Materials Database"}, "ground_state": {"method": "r²SCAN", "program": "dft", "energy_above_hull_meV_per_atom": 0, "magnetic_order": "none"}, "notes_on_the_results": {"notes": ["This run failed a check, so its figures are only in these notes, as calculated, and aren't given as values. In r²SCAN the gap is only 0.28 eV, under our limit of 0.3 eV, below which a response of third order may be far off. In r²SCAN the least direct gap is only 0.31 eV, under our limit of 0.7 eV, below which a response of third order depends strongly on the gap, and may not be converged.", "d = χ⁽²⁾/2 in pm/V, with x, y and z along a, b and c: d₁₄ = −1956, and symmetry gives the rest.", "Kurtz and Perry's root mean square over orientations, as for a powder, is 1653 pm/V. With the pump and its harmonic polarised alike, d reaches 2259 pm/V, along [221].", "The electrons' refractive index at low frequency is 4.975 for light polarised across c and 4.959 along it. Miller's ratio, the powder's d over the cube of the mean susceptibility of 23.7, is 0.124 pm/V. The run bounds its own numerical error at 0.87 pm/V in an entry of d."]}, "run_times": {"this_property": ["r²SCAN DFPT Raman tensors and χ⁽²⁾ with their ground state (12 atoms, 4×4×4 k-mesh, 7×7×7 k-mesh for the density and further k-points of its own for the field's response): 28 min on 16 vCPUs (Intel Xeon)."]}}